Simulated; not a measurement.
{"formula": "PtSn3S8", "space_group": "R-3m", "property": "dielectric response", "method": {"name": "r²SCAN perturbation theory for the field, and r²SCAN+rVV10 finite displacements for the vibrations, at 0 K", "program": "dft", "known_error": "In our tests against measurements, in r²SCAN, electronic permittivities over 5, in transition metals' compounds, were typically 16% too high (12 crystals), and static ones under 20 in those compounds were 13% off (10, mostly measured at room temperature)."}, "notes": ["In our tests on crystals that have gaps under 1.5 eV and no Pb or Bi, the electronic permittivity was up to 40% off.", "The indices and the reflectance, at normal incidence, hold well below the gap and above the vibrations, and the polarisability is by Clausius and Mossotti's relation. A single permittivity is a mean over directions, and the single index and the reflectance follow from the mean electronic permittivity. The principal indices are listed lowest first, and the birefringence is their spread.", "Tensors have x along a and y in the plane of a and b, and a Born tensor is that of the atom at its site's listed position, with a row for each direction of the field. An element's sites are numbered in the structure's order.", "The listed frequencies are harmonic, at Γ and transverse, with each degenerate set given once. Stability away from Γ wasn't calculated.", "The values leave out spin–orbit coupling.", "The remaining notes are on the crystal's structure and ground state.", "The gap in r²SCAN+rVV10 is typically 20 to 30% too narrow, by our tests."], "caution": "Some of these results are doubtful; see the notes after them.", "structure": {"cell": {"a": 7.252, "c": 17.768}, "sites": [["Pt", "3a", 0, 0, 0], ["Sn", "9e", 0.5, 0, 0], ["S", "6c", 0, 0, 0.2502], ["S", "18h", 0.1565, 0.8435, 0.0778]], "relaxed_in": "r²SCAN+rVV10", "starting_structure": "a calculated one from the Alexandria database"}, "values": {"static_permittivity": 12.0, "electronic_permittivity": 7.09, "ionic_permittivity": 4.96, "refractive_index": 2.66, "principal_refractive_indices": [2.19, 2.87, 2.87], "birefringence": 0.68, "reflectance_below_the_gap": 0.206, "electronic_polarisability_Å3_per_formula_unit": 43.2, "static_permittivity_tensor": [[15.5, 0, 0], [0, 15.5, 0], [0, 0, 5.22]], "electronic_permittivity_tensor": [[8.24, 0, 0], [0, 8.24, 0], [0, 0, 4.8]], "born_charges_e": [{"site": "Pt", "mean": 0.25, "tensor": [[0.42, 0, 0], [0, 0.42, 0], [0, 0, -0.09]]}, {"site": "Sn", "mean": 3.87, "tensor": [[5.76, 0, 0], [0, 4.4, 0.89], [0, 0.34, 1.45]]}, {"site": "S1", "mean": -2.05, "tensor": [[-2.64, 0, 0], [0, -2.64, 0], [0, 0, -0.85]]}, {"site": "S2", "mean": -1.29, "tensor": [[-1.9, 0.29, -0.21], [0.29, -1.56, 0.12], [-0.1, 0.06, -0.43]]}], "infrared_active_frequencies_cm-1": [76, 101, 109, 170, 184, 237, 257, 294, 302, 322, 329, 337], "permittivity_that_each_adds": [0.07, 0.07, 1.0, 0.91, 0.0, 2.24, 0.54, 0.0, 0.0, 0.01, 0.05, 0.06], "other_optical_frequencies_cm-1": [108, 201, 213, 247, 261, 289, 292, 317, 323, 336], "highest_polar_longitudinal_frequency_cm-1": 343}, "ground_state": {"method": "r²SCAN+rVV10", "program": "dft", "energy_above_hull_meV_per_atom": 15, "magnetic_order": "none"}, "notes_on_the_results": {"notes": ["The least direct gap is only 1.40 eV in r²SCAN+rVV10, whose gaps are usually too narrow, so the electronic permittivity and the figures that grow with it may be too large. In our tests r²SCAN's ε∞ was 7% above measurement in GaAs, but 29% in Cu₂O, whose band edge has d states.", "Of the 4.96 that the ions add to the mean permittivity, 2.24 comes from the vibration at 237 cm⁻¹ (kinetic energy 77% S and 21% Sn), 1.00 from that at 109 cm⁻¹ (60% Sn, 25% Pt and 16% S) and 0.91 from that at 170 cm⁻¹ (62% Sn, 21% S and 17% Pt). The polar vibrations' mean frequency, weighted by what each adds and taken over inverse squares, is 169 cm⁻¹. That leaves out those under 101 cm⁻¹, which together add only 0.07.", "The lowest optical vibration's kinetic energy is 85% Sn and 14% S, and the highest one's 68% S, 20% Sn and 12% Pt.", "The structure's symmetry forbids piezoelectricity."]}, "run_times": {"this_property": ["r²SCAN+rVV10 finite-difference Γ-point phonons with their ground state (12 atoms, 108 k-points): 60 s on 16 vCPUs (AMD EPYC).", "r²SCAN DFPT permittivity and Born charges with their ground state (12 atoms, 108 k-points, further k-points of its own for the field's response): 37 s on 16 vCPUs (AMD EPYC).", "Together these used 26 vCPU-minutes."]}}